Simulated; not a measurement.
{"formula": "PdPtTe3", "space_group": "R-3m", "property": "optical response and colour of a metal", "method": {"name": "r²SCAN+rVV10", "program": "dft", "known_error": "In our tests on 21 metals, its reflectance near 633 nm missed the measured one by 4 percentage points in the median, but by 19 to 28 in copper, TiN and AuAl₂, and in an earlier test by 38 in VN."}, "notes": ["The spectrum is that of independent particles, without local fields or spin–orbit coupling. The free electrons' damping isn't calculated, but taken as 0.1 eV. The transitions between bands are smeared by 0.1 eV, and their lifetimes, which would smooth peaks and dips, are left out.", "A reflectance is a flat surface's at normal incidence, and the colour is that of its mirror reflection in daylight. They and ε are means over polarisations. The film is free-standing and has that mean ε, and the sunlight is AM1.5G. The sphere is far smaller than the wavelength, and a value for a range is a mean over photon energy.", "Local fields would change ε most for light polarised perpendicular to its layers.", "The lowest plasmon is taken as the first energy at which ε₁ rises through zero with an ε₂ under 2, or under 5 if that zero is sharp. The strongest peak of energy loss can lie far higher. Over 8 eV ε₁ often grazes zero, so the plasmon can be many eV wide, and another zero could have counted. Its energy hasn't been tested against measurement."], "values": {"unscreened_plasma_energy_of_free_electrons_eV": 3.95, "least_unscreened_plasma_energy_over_polarisations_eV": 2.69, "polarisation_of_plasmon_and_onset": "across c", "lowest_plasmon_eV": 18.57, "interband_onset_eV": null, "reflectance_percent": {"450 nm": 59, "550 nm": 68, "633 nm": 68, "650 nm": 67}, "permittivity_at_633_nm": {"ε1": -13, "ε2": 25}, "interband_ε2": {"0.5 eV": 57, "0.75 eV": 66, "1 eV": 63, "1.25 eV": 44, "1.5 eV": 33, "2 eV": 23, "3 eV": 9.1, "5 eV": 6.3}, "plasmonic_quality_−ε1/ε2_at_633_nm": 0.5, "colour_CIELAB": {"L*": 86, "a*": -2, "b*": 7, "C*": 7}, "sunlight_absorbed_by_an_opaque_piece_percent": 33, "daylight_through_a_10_nm_film_percent": 23, "width_of_hyperbolic_range_eV": 0.0, "absorption_of_a_small_sphere_in_water_um2_per_um3": {"400 to 700 nm": 18, "700 to 1350 nm": 3.5}, "mean_interband_ε2_from_800_to_2500_nm": 53}, "structure": {"cell": {"a": 4.028, "c": 50.838}, "sites": [["Pd", "6c", 0, 0, 0.1531], ["Pt", "6c", 0, 0, 0.0518], ["Te", "6c", 0, 0, 0.2543], ["Te", "6c", 0, 0, 0.3586], ["Te", "6c", 0, 0, 0.4627]], "relaxed_in": "r²SCAN+rVV10", "starting_structure": "a calculated one, made by putting other elements into a structure from the Materials Project or the Crystallography Open Database and relaxing it with the learned potential PET-OMat"}, "ground_state": {"method": "r²SCAN+rVV10", "program": "dft", "energy_above_hull_meV_per_atom": 13, "magnetic_order": "none"}, "notes_on_the_results": {"notes": ["The free electrons' plasma energy is 3.95 eV (4.4 across c and 2.7 along c). The plasmon is given for light polarised across c, where the crystal conducts best. That polarisation's ε₁ first rises through zero at 4.48 eV, but with an ε₂ of 5.5 that is too damped to count as a plasmon. The lowest zero that is sharp, or has little loss, is the plasmon at 18.57 eV.", "Up to 8 eV, the mean ε₂ of the transitions between bands has a local peak of 7.0 at 4.8 eV. For light polarised across c, the ε₂ of the transitions between bands is already over 1 at 0.3 eV, the lowest energy that is looked at, so no onset is given. A clear window, in which it stays under 1 just above the plasmon, is looked for only where the plasmon lies under 5 eV.", "Between 0.5 and 5 eV, a small sphere of it in water absorbs with its most prominent peak at 4.28 eV, where its cross-section for each volume is 67 μm² per μm³ and ε is −0.97 + 5.5i for the polarisation that absorbs most. The sphere's plasmon needs ε₁ near −3.5 and a small ε₂.", "From 0.31 eV to 1.45 eV, ε₁ is negative for one polarisation and positive for another, and that is the widest of several such stretches. But to count as hyperbolic it has to be larger in size than ε₂ in both, and no such range is 0.05 eV wide. Within that stretch it comes nearest at 0.47 eV, where ε is −33 + 81i across c and 21 + 52i along c."]}, "run_times": {"this_property": ["r²SCAN+rVV10 single point with independent-particle optics (10 atoms, 242 k-points, 121-point k-mesh for the optics, 172 bands, k·p interpolation between the k-points): 2.0 min on 4 vCPUs (AMD EPYC)."]}}